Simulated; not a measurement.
{"formula": "VO2", "space_group": "Imm2", "property": "band gap", "method": {"name": "HSE06, without phonons or spin–orbit coupling", "program": "dft", "known_error": "In our tests on seven magnetic oxides of Ti or V, HSE06's gap was 0.9 to 2.2 eV wider than the measured one."}, "notes": ["Whether the gap is direct is judged in the zone of the magnetic cell, which is twice as large as the crystal's primitive cell and folds its bands.", "HSE06 can hold up moments and open a false gap in a compound that is really a metal, as many with one d electron or a mixed valence are.", "The remaining notes are on the crystal's structure and ground state.", "r²SCAN+U can choose the wrong magnetic order, or give one to a crystal that really has none.", "A U can give moments to a compound with one d electron that really has none, as it does the metal SrVO₃, and VO₂, whose ions really pair.", "With a U, an order of the d orbitals can distort a crystal far more than it really does."], "caution": "The crystal's structure or ground state is in some doubt; see the notes after the results.", "structure": {"cell": {"a": 3.789, "b": 8.419, "c": 8.45}, "sites": [["V", "2a", 0, 0, 0], ["V", "2a", 0, 0, 0.4049], ["V", "4d", 0, 0.2954, 0.7015], ["O", "2b", 0, 0.5, 0.5465], ["O", "2b", 0, 0.5, 0.848], ["O", "4d", 0, 0.1523, 0.1945], ["O", "4d", 0, 0.1556, 0.5311], ["O", "4d", 0, 0.1598, 0.8472]], "relaxed_in": "r²SCAN+U (U = 1 eV on V)", "starting_structure": "a calculated one from the Materials Project"}, "values": {"band_gap_eV": 1.68, "gap_type": "indirect", "least_direct_gap_eV": 1.73, "sizes_of_the_largest_moments_within_atomic_spheres_μB": {"V": 1.25, "O": 0.16}}, "measured": ["Measured on VO2 (monoclinic M): band gap 0.7 eV (approximate, insulating low-temperature phase).", "Measured on VO2 (phase not stated): band gap 0.6 eV (insulating phase).", "Measured on VO2 (monoclinic, P21/c): optical gap 0.62 eV (semiconducting phase, just below the 340 K transition, optical measurements)."], "ground_state": {"method": "r²SCAN+U", "program": "dft", "energy_above_hull_meV_per_atom": 29, "band_gap_eV": 0.87, "magnetic_order": "antiferromagnetic"}, "notes_on_the_results": {"notes": ["The remaining notes are on the crystal's structure and ground state.", "The crystal's relaxation began in space group I4/mmm with 12 atoms in the primitive cell, and didn't keep that symmetry.", "The crystal lies 29 meV per atom above another structure of this formula, one from our own calculations in space group P2_1/c.", "Another structure of this formula, a measured one (COD 3000344) in space group P2_1/c, lies 20 meV per atom below the crystal."]}, "run_times": {"this_property": ["HSE06 single point with band energies (24 atoms, 32 k-points, bands at 6 k-points, spin-polarised): 2.1 min on 16 vCPUs (AMD EPYC)."]}}